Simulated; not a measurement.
{"formula": "Li2O", "space_group": "P4_2/mnm", "property": "phonon spectrum", "method": {"name": "harmonic phonons by finite displacements in r²SCAN", "program": "The DFT code for the forces and phonopy 4.13 for the interpolation, with our own scripts for the force constants and sums", "known_error": "In our tests of r²SCAN on insulators without moments, the highest optical frequency at Γ, without any longitudinal shift, was typically 1.3% from the measured one (91 crystals) and the entropy at 298 K 1.2% (62), with nine in ten within about 6 and 4%, but one soft polar mode was 30% too low."}, "notes": ["The force constants are from frozen waves at 24 distinct wavevectors, on a superlattice that is at least 21 Å across.", "The LO–TO splitting is from Born charges and ε∞ found by perturbation theory with r²SCAN.", "The optical frequencies at Γ are without the shift of the longitudinal modes.", "The sums over the modes are given whether or not the crystal survives to each temperature, and leave out anharmonicity and thermal expansion.", "An instability between the calculated wavevectors could be missed, as could a weak one to a uniform strain.", "The Debye temperature is that of a Debye spectrum with the same mean frequency, and can lie far from the usual one, which rests on the sound waves.", "The dispersion's lines are in the reciprocal axes of the conventional cell, and run from Γ up to the wave that doubles the primitive cell. A point with * is interpolated, which is least sure for the lowest branches, and can make a real mode imaginary. At ζ = 0 the longitudinal modes have their shift for that direction.", "The remaining notes are on the crystal's structure and ground state.", "The gap in r²SCAN is typically 20 to 30% too narrow, by our tests."], "values": {"has_imaginary_modes": false, "highest_frequency_cm-1": 780, "optical_frequencies_at_gamma_cm-1": [154, 306, 306, 325, 440, 440, 452, 452, 523, 546, 567, 567, 570, 576, 713], "highest_longitudinal_frequency_at_gamma_cm-1": 780, "frequencies_at_zone_boundary_cm-1": {"M": [98, 98, 220, 220, 264, 264, 275, 275, 448, 448, 542, 542, 558, 558, 589, 589, 692, 692], "A": [127, 127, 255, 255, 323, 323, 428, 428, 436, 436, 541, 541, 546, 546, 569, 569, 681, 681], "X": [195, 195, 214, 214, 247, 247, 330, 330, 451, 451, 493, 493, 558, 558, 579, 579, 727, 727], "R": [199, 199, 310, 310, 320, 320, 356, 356, 466, 466, 480, 480, 548, 548, 636, 636, 652, 652], "Z": [250, 250, 298, 298, 330, 330, 363, 363, 457, 457, 506, 506, 542, 542, 579, 579, 675, 675]}, "dispersion_cm-1": {"(ζ, 0, 0)": {"ζ = 0": [0, 0, 0, 154, 306, 325, 374, 440, 440, 452, 476, 523, 546, 567, 570, 576, 713, 730], "ζ = 1/8*": [57, 63, 64, 161, 306, 316, 369, 431, 441, 442, 477, 526, 547, 568, 571, 574, 715, 730], "ζ = 1/4": [112, 122, 127, 180, 292, 302, 355, 388, 445, 447, 479, 522, 549, 570, 573, 574, 718, 730], "ζ = 3/8*": [164, 169, 183, 203, 257, 287, 338, 347, 450, 450, 483, 507, 552, 565, 577, 578, 722, 730], "ζ = 1/2": [195, 195, 214, 214, 247, 247, 330, 330, 451, 451, 493, 493, 558, 558, 579, 579, 727, 727]}, "(ζ, ζ, 0)": {"ζ = 0": [0, 0, 0, 154, 306, 325, 374, 440, 440, 452, 476, 523, 546, 567, 570, 576, 713, 730], "ζ = 1/8*": [19, 80, 124, 166, 303, 309, 351, 423, 441, 445, 475, 532, 548, 572, 572, 573, 703, 737], "ζ = 1/4": [51, 149, 195, 220, 271, 280, 293, 369, 444, 452, 483, 539, 551, 566, 579, 581, 691, 737], "ζ = 3/8*": [84, 174, 200, 230, 235, 266, 275, 315, 447, 450, 516, 541, 556, 560, 586, 587, 691, 713], "ζ = 1/2": [98, 98, 220, 220, 264, 264, 275, 275, 448, 448, 542, 542, 558, 558, 589, 589, 692, 692]}, "(0, 0, ζ)": {"ζ = 0": [0, 0, 0, 154, 306, 306, 325, 440, 440, 452, 452, 523, 567, 567, 570, 576, 713, 780], "ζ = 1/8*": [80, 80, 140, 176, 296, 296, 361, 444, 444, 452, 452, 511, 563, 563, 572, 574, 704, 773], "ζ = 1/4": [159, 159, 229, 270, 277, 277, 420, 420, 438, 476, 476, 477, 554, 554, 564, 575, 683, 750], "ζ = 3/8*": [235, 235, 263, 263, 295, 377, 377, 377, 425, 491, 498, 498, 546, 546, 557, 580, 665, 714], "ζ = 1/2": [250, 250, 298, 298, 330, 330, 363, 363, 457, 457, 506, 506, 542, 542, 579, 579, 675, 675]}}, "density_of_states": {"bin_width_cm-1": 40, "percent_of_modes": [0, 0, 1, 3, 6, 6, 8, 8, 6, 4, 4, 11, 9, 11, 7, 4, 3, 6, 2, 0]}, "mean_frequency_cm-1": 429, "mean_frequency_by_element_cm-1": {"Li": 454, "O": 378}, "debye_temperature_of_the_mean_frequency_K": 823, "widest_gap_cm-1": 0, "zero_point_energy_meV_per_atom": 79.8, "vibrational_free_energy_meV_per_atom": {"50 K": 80, "100 K": 79, "200 K": 75, "298 K": 64, "600 K": -2, "1000 K": -144}, "vibrational_entropy_J_per_K_mol_atoms": {"50 K": 0.3, "100 K": 1.9, "200 K": 7.5, "298 K": 13.5, "600 K": 27.8, "1000 K": 39.8}, "isochoric_heat_capacity_J_per_K_mol_atoms": {"50 K": 0.9, "100 K": 4.4, "200 K": 12.5, "298 K": 17.4, "600 K": 22.6, "1000 K": 24.1}, "isochoric_specific_heat_at_298_K_J_per_g_K": 1.75, "mean_on_site_force_constant_N_per_m": {"Li": 96, "O": 158}, "rms_displacement_along_one_axis_at_298_K_Å": {"Li": 0.111, "O": 0.09}, "rms_displacement_along_one_axis_at_0_K_Å": {"Li": 0.081, "O": 0.059}, "rms_displacement_by_axis_at_298_K_Å": {"Li": {"c": 0.096, "perpendicular to c": 0.118}, "O": {"c": 0.072, "perpendicular to c": 0.098}}}, "measured": ["Measured on Li2O (Fm-3m): heat capacity 54.09 J/(mol K) (298.15 K, evaluated compilation).", "Measured on Li2O (Fm-3m): heat capacity 54.1 J/(mol K) (298 K).", "Measured on Li2O (antifluorite, Fm-3m): highest zone-centre phonon 520 cm⁻¹ (powder, Raman spectroscopy).", "Measured on Li2O (fluorite, Fm-3m): standard entropy 9.056 cal/(mol K) (298 K).", "Measured on Li2O (Fm-3m): standard entropy 37.6 J/(mol K) (298 K).", "Measured on Li2O (Fm-3m): standard entropy 12.52 J/(K·mol of atoms) (298 K)."], "structure": {"cell": {"a": 4.278, "c": 3.06}, "sites": [["Li", "4f", 0.3122, 0.3122, 0], ["O", "2a", 0, 0, 0]], "relaxed_in": "r²SCAN", "starting_structure": "a calculated one from the Open Quantum Materials Database"}, "ground_state": {"method": "r²SCAN", "program": "dft", "energy_above_hull_meV_per_atom": 73, "magnetic_order": "none"}, "notes_on_the_results": {"notes": ["The zone's boundary is listed only where a wave doubles the cell. The softest mode there has 75% of its kinetic energy on O and 25% on Li, and moves the atoms mostly perpendicular to c. O moves furthest.", "The spectrum has no gap wider than 6 cm⁻¹.", "The remaining notes are on the crystal's structure and ground state.", "The crystal lies 73 meV per atom above another structure of this formula, a measured one (COD 4121514) in space group Fm-3m."]}, "run_times": {"this_property": ["r²SCAN single point, 17 runs: from 4 s (6 atoms, 256 k-points) to 12 s (12 atoms, 128 k-points) on 4 vCPUs (AMD EPYC), summing to 2.6 min.", "r²SCAN single point, 83 runs: from 5 s (24 atoms, 64 k-points) to 14 s (48 atoms, 32 k-points) on 16 vCPUs (AMD EPYC), summing to 13 min.", "r²SCAN DFPT permittivity and Born charges with their ground state (6 atoms, 160 k-points, further k-points of its own for the field's response): 8 s on 4 vCPUs (AMD EPYC).", "phonopy, phonon spectrum and thermal properties from given force constants (6 atoms): 3 s on 4 vCPUs (AMD EPYC).", "phonopy, phonon density of states from given force constants (6 atoms): 4 s on 4 vCPUs (AMD EPYC).", "phonopy, phonon dispersion from given force constants (6 atoms): 2 s on 4 vCPUs (AMD EPYC).", "Together these used 3.5 vCPU-hours."]}}